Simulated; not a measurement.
{"title": "Diffusion of Ru through CoSi₂, by Co vacancies", "series": ["Guests in CoSi₂, on the Co site", "Ru in silicides, on a metal's site"], "method": "Plane-wave PAW DFT in our DFT code, in a neutral periodic cell of the ideal crystal, of fixed size, at 0 K, with no zero-point energy or spin–orbit coupling. The learned potential PET-OMat-S 1.0 proposed starting structures, and gives none of the values. r²SCAN relaxed them with quicker settings: a 2×2×2 k-mesh, a smearing of 0.2 eV, coarser grids, larger cores for a host's late metals, and plane waves that fade out around 390 eV. r²SCAN's energies are single points at those structures, on a 5×5×5 mesh (interpolated from a coarser one) with that cutoff at 510 eV and a search for lower electronic and magnetic states, and are extrapolated from a smearing of 0.1 eV to none. PBEsol, RPBE and optB86b-vdW gave single points on the coarse mesh, with spin only where r²SCAN has moments and with those structures stretched to each one's own lattice, and take r²SCAN's correction for the mesh.", "search": "The potential found 15 forms and tried 86 paths between them. r²SCAN then made 18 relaxations, screened the saddles that could matter by single points, and made 8 climbing-image elastic bands, from bent starts. No saddle's vibrations were calculated. The search allows one vacancy, within 6.8 Å of the guest, and at most one host atom on a wrong site, so it leaves out clusters of vacancies. This is diffusion through the perfect lattice, while in a real film grain boundaries are often much faster.", "definitions": "The migration barrier is the highest saddle of the lowest path found on which the guest can travel without end, over the defect's lowest form. The pair has to travel as a whole, so the vacancy must also get round the guest, or leave it and come back. A binding energy is positive where the two attract. The activation energies are the highest saddle over the lone guest on its site, with and without the cost of making the vacancy, and hold at low temperature while few guests are paired. But where a vacancy costs less than the binding energy, most guests on these sites are paired in equilibrium, so the one with equilibrium vacancies counts from the pair, and equals the migration barrier. Clusters aren't allowed for. A guest that prefers another sort of site has to pay that difference too. A removed host atom goes to a reservoir at either of two limits. Each is where the host meets that pure element (hexagonal close-packed Co; diamond-cubic Si) or, if that comes first, where the other element's vacancies cost nothing. Each method has its own limits, which are named as in r²SCAN. These are outer bounds, which ignore antisites, the host's other compounds and any that the guest would form. A relaxation volume is by how much the defect would swell a free crystal, and directions are on the conventional cell's three axes.", "known_errors": "Against measurements, the main method's activation energies with equilibrium vacancies, taken at a pure element's chemical potential or midway between the two and not at these records' narrower limits, were 51% off on average (2.25 eV, and at worst 101% too high, for Mo in MoSi₂) for 10 cases in TiC, ZrC, NbC, NiAl, MoSi₂, TiSi₂, CoSi₂ and TiN, and 9 were too high. That misses our mark for the values. The other functionals erred alike. The cell's size and the search's limits explain a part. The rest, which wasn't tested, is probably that real samples are off stoichiometry, and diffuse by clusters of defects or along boundaries. So diffusion in a real film may be many decades faster. The barrier wasn't checked apart from the other terms. In tests, a final mesh 1.6 times as dense moved 9 barriers by 0.01 eV on average (0.4% of their size, and 0.03 eV at most), and 21 vacancies' formation energies by 0.03 eV on average (1.4% of their size, and 0.13 eV at most). Cells of twice the size moved 14 barriers by 0.09 eV on average (3.0% of their size, and 0.39 eV at most), and 12 vacancies' formation energies by 0.07 eV on average (2.3% of their size, and 0.29 eV at most). VASP in our DFT code's place moved 7 barriers by 0.01 eV on average (0.3% of their size, and 0.02 eV at most), and 4 vacancies' formation energies by 0.01 eV on average (0.3% of their size, and 0.02 eV at most). The search can miss a lower path or form. Of 53 routes that a test searched again, twice as hard and with other potentials, 4 ended with a saddle or a resting form over 0.1 eV lower, and 2 with one that much higher, by up to 23% of the barrier. Binding energies are less sure in proportion. The denser mesh moved 7 of them by 0.03 eV on average (9% of their size, and 0.06 eV at most), and the larger cells moved 10 by 0.04 eV (10%, and 0.14 eV at most).", "doubts": ["Some of these results are doubtful; see the notes after them."], "host": {"name": "CoSi₂", "structure": "fluorite", "space_group": "Fm-3m (225)", "r²SCAN lattice constants, Å": [5.316, 5.316, 5.316], "r²SCAN bulk modulus, GPa": 197, "supercell": "192 sites, at least 15.04 Å from their images", "formation energy, eV per atom": {"r²SCAN": -0.41, "PBEsol": -0.58, "RPBE": -0.41, "optB86b-vdW": -0.45}, "r²SCAN mean Bader charges, e": {"Co": -1.16, "Si": 0.58}, "r²SCAN chemical potentials, in eV from the pure elements'": {"Co-rich": {"Co": 0.0, "Si": -0.62}, "Si-rich": {"Co": -1.23, "Si": 0.0}}}, "values": {"migration barrier, eV": {"r²SCAN": 2.32, "PBEsol": 2.23, "RPBE": 2.1, "optB86b-vdW": 2.15}, "vacancy's formation energy, eV": {"against pure Co": {"r²SCAN": 2.06, "PBEsol": 2.29, "RPBE": 2.05, "optB86b-vdW": 2.11}, "Co-rich": {"r²SCAN": 2.06, "PBEsol": 2.29, "RPBE": 2.05, "optB86b-vdW": 2.11}, "Si-rich": {"r²SCAN": 0.83, "PBEsol": 0.55, "RPBE": 0.81, "optB86b-vdW": 0.77}}, "activation energy with equilibrium vacancies, eV": {"Co-rich": {"r²SCAN": 4.2, "PBEsol": 4.4, "RPBE": 3.99, "optB86b-vdW": 4.13}, "Si-rich": {"r²SCAN": 2.97, "PBEsol": 2.67, "RPBE": 2.76, "optB86b-vdW": 2.79}}, "binding energy of the lowest pair, eV": {"r²SCAN": 0.18, "PBEsol": 0.12, "RPBE": 0.16, "optB86b-vdW": 0.13}, "activation energy at a fixed concentration of vacancies, eV": {"r²SCAN": 2.14, "PBEsol": 2.11, "RPBE": 1.94, "optB86b-vdW": 2.02}, "r²SCAN binding energy of a pair 6.51 Å apart, partly with the quicker settings, eV": -0.04, "the path's highest hop that moves the guest": {"in which": "the guest moves 2.32 Å", "its top over the lowest pair, eV": {"r²SCAN": 2.29, "PBEsol": 2.21, "RPBE": 2.1, "optB86b-vdW": 2.15}}, "directions": "That barrier is for travel in all three dimensions.", "agreement": "r²SCAN, PBEsol, RPBE and optB86b-vdW put the migration barrier from 2.10 to 2.32 eV, a spread of 9% of r²SCAN's value."}, "rates": {"about": "Each is log₁₀ of a rate in s⁻¹, as ν exp(−E/kT) with that functional's energy. ν is 5.3 THz, the frequency in a sine-shaped well of the limiting hop's r²SCAN height, length and mass. That leaves out the entropy and the number of equivalent hops, which can add two or more decades, and an error of 0.1 eV is 0.75 decades at 400 °C.", "one pair's passages over the highest saddle": {"100 °C": {"r²SCAN": -18.6, "PBEsol": -17.4, "RPBE": -15.7, "optB86b-vdW": -16.3}, "400 °C": {"r²SCAN": -4.7, "PBEsol": -4.0, "RPBE": -3.0, "optB86b-vdW": -3.4}, "800 °C": {"r²SCAN": 1.8, "PBEsol": 2.2, "RPBE": 2.8, "optB86b-vdW": 2.6}}}, "the lowest form, in r²SCAN": {"form": "The guest is on a site of Co, 0.49 Å from its centre. Empty site: Co (3.4 Å from the guest).", "guest's nearest atoms' distances, Å": {"Si": [2.33, 2.36, 2.36, 2.39, 2.5, 2.54, 2.54, 2.69]}, "guest's Bader charge, e": -1.29, "guest's Bader volume, Å³": 18.7, "guest's moment, μB": 0.0, "relaxation volume, Å³": 1.5, "atoms around the guest (x y z from it, Å)": "Si 0.78 1.55 1.55; Si 1.04 1.15 -1.77; Si 1.04 -1.77 1.15; Si -1.72 1.17 1.17; Si 1.04 -1.61 -1.61; Si -1.66 -1.57 1.10; Si -1.66 1.10 -1.57; Si -1.61 -1.53 -1.53; Co 2.18 -0.17 2.30; Co 2.18 2.30 -0.17"}, "the highest saddle, in r²SCAN": {"on a hop in which": "an atom of Co moves 2.6 Å", "that atom's nearest atoms' distances, Å": {"Si": [2.13, 2.16, 2.16, 2.19], "Co": [2.72, 2.73], "Ru": [2.74]}, "guest's nearest atoms' distances, Å": {"Si": [2.35, 2.36, 2.37, 2.4, 2.43, 2.46, 2.5, 2.5], "Co": [2.74]}, "guest's Bader charge, e": -1.46, "guest's Bader volume, Å³": 18.3, "guest's moment, μB": 0.0, "relaxation volume, Å³": 9.6, "atoms around the guest (x y z from it, Å)": "Si -1.58 1.27 1.20; Si 1.67 1.34 0.97; Si -1.37 -1.49 1.22; Si 1.47 -1.48 1.19; Si -1.30 1.33 -1.58; Si -1.26 -1.41 -1.57; Si 1.40 -1.38 -1.54; Si 1.44 1.30 -1.57; Co 0.18 1.10 2.50"}, "path": {"about": "Energies here are r²SCAN's with the quicker settings, over form A, which is the lowest with the final ones. These hops can be repeated without end, and each round advances the guest by 1.88 Å along [1 1 0] on average.", "forms": {"A": {"energy, eV": 0.0, "form": "The guest is on a site of Co, 0.49 Å from its centre. Empty site: Co (3.4 Å from the guest)."}, "B": {"energy, eV": 0.67, "form": "The guest lies off the sites, 2.15 Å from the nearest. Empty sites: Co (2.5 Å from the guest), Co (2.5 Å from the guest)."}, "C": {"energy, eV": 1.16, "form": "The guest is on a site of Co, 0.31 Å from its centre. Empty or shared sites: Co (3.5 Å from the guest), Co (3.5 Å from the guest). An atom of Co (2.6 Å from the guest) lies off the sites, 2.32 Å from an atom of Si."}}, "hops": [{"from": "A", "to": "B", "in which": "the guest moves 2.32 Å", "top, eV": 2.28}, {"from": "B", "to": "A", "in which": "the guest moves 2.32 Å", "top, eV": 2.28}, {"from": "A", "to": "C", "in which": "an atom of Co moves 2.6 Å", "top, eV": 2.32}, {"from": "C", "to": "A", "in which": "an atom of Co moves 2.6 Å", "top, eV": 2.32}]}, "notes_on_the_results": {"doubts": ["A host atom's hop limits the path, and atoms can take wrong sites well under its top. Cycles with two host atoms on wrong sites weren't tried, so the barrier is an upper bound."]}, "run_times": ["r²SCAN relaxation of the perfect supercell, in our DFT code (192 atoms): 121 s on 16 vCPUs (AMD EPYC).", "r²SCAN single points at the full cutoff, on the fine mesh with a search for lower electronic states, and on the coarse mesh, in our DFT code, 7 runs (191 to 192 atoms): 898 to 1,642 s each on 32 vCPUs (AMD EPYC, Intel Xeon).", "single points in PBEsol, RPBE, optB86b-vdW, in our DFT code, 4 runs (191 to 192 atoms): 211 to 1,066 s each on 8 vCPUs (AMD EPYC).", "relaxations of a reference crystal or molecule in each functional, in our DFT code, 8 runs (2 to 8 atoms): 6 to 29 s each on 8 vCPUs (AMD EPYC).", "a search for forms and paths with the learned potential PET-OMat-S 1.0, which only proposes structures (191 atoms): 1,187 s on 8 vCPUs (AMD EPYC).", "a stretch of the search for the lowest path, which is many r²SCAN relaxations and elastic bands, in our DFT code, 3 runs (191 atoms): 1,066 to 3,237 s each on 16 vCPUs (AMD EPYC).", "a search for single sites' forms with the learned potential PET-OMat-S 1.0, which only proposes structures, 2 runs (191 to 192 atoms): 98 to 901 s each on 4 vCPUs (AMD EPYC, Intel Xeon).", "r²SCAN relaxations of one site, in our DFT code, 2 runs (191 to 192 atoms): 93 to 290 s each on 8 vCPUs (AMD EPYC)."]}